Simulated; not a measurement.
{"material": "Ta₂Se on ZnO(10-10)", "family": "contacts to zinc oxide and gallium oxide", "design": {"semiconductor": "ZnO", "face": "(10-10)", "contact": "Ta2Se"}, "name": "Ta₂Se on ZnO(10-10)", "semiconductor": "ZnO", "semiconductor_face": "(10-10)", "contact": "Ta2Se", "contact_structure": "relaxed from COD 1540056", "contact_space_group": "P4/nmm", "spin": "none, so any magnetic order is left out", "terminating_element": null, "segregated_element": null, "method": "Periodic cells of alternating semiconductor and contact, each with two interfaces and its own orientation of the contact, which takes the strain. The learned potential PET-MAD chose each cell's endings and arrangement. Our DFT code then relaxed all but the semiconductor's middle in r²SCAN (PAW, 480 eV). A barrier joins r²SCAN's Fermi level to the bulk's HSE06 band edges through the electrostatic potential in that middle, with spin–orbit coupling in the valence edge. It and the interface energy are means of the cell's two interfaces. The interface energy is against the bulk semiconductor and the strained contact, whose strain energy is the learned potential's, at the chemical potentials given, which are in the middle of any range that is left free, and against the pure element for any added atoms. That with no reservoir has each cell at the potentials that favour it least, of those that the two crystals allow. A relaxation has settled once its forces are under 0.12 eV/Å and the next step promises under 0.03 eV, or once they are under 0.35 eV/Å and two steps have gained under 0.03 eV.", "check_against_measurements": {"summary": "This method failed its comparison with measurements on such contacts. Against published electron barriers of 28 contacts on ZnO and β-Ga₂O₃, it was 0.57 eV off (root mean square), and 0.28 eV too low on average. The difference between two contacts was 0.75 eV off, which is worse than the 0.25 eV of predicting none, as it makes barriers vary with the metal far more than measured ones do. Compounds and interface energies are unchecked. That comparison came before the search was made to favour stoichiometric faces, and a rerun of most of its cases was still worse than predicting none. The calculated gaps of ZnO and β-Ga₂O₃ are only 2.50 and 4.19 eV, against a measured 3.35 (as quoted in Allen's thesis, University of Canterbury, 2008) and 4.88 (as quoted by Mock et al., Physical Review B 96, 245205, 2017), so hole barriers are probably too low. So these values are this method's, and aren't known to be a real contact's.", "properties": {}}, "notes": ["with one cell, the barrier is that of the arrangement found, and another search could give a different one", "every interface is clean and at 0 K; the search lets the outer 3 to 4 Å of each crystal mix, which for a reactive metal can take up most or all of the contact, as that may be only 11 Å thick", "the search is short and can miss the lowest arrangement, and the barriers have no image lowering or band bending", "the k-mesh is shifted to leave out the zone's centre, so states at a band's very edge aren't sampled; a negative barrier means that the Fermi level lies in the band, and its size is rough", "VASP supplied the band edges' small steps from the k-mesh to the true extrema, and the spin–orbit shift", "in choosing the cells, any more or less O than a stoichiometric face has was priced at whichever end of the semiconductor's range of chemical potentials favours it least"], "caution": "Some of these results are doubtful; see the notes after them.", "electron_barrier_eV": -0.24, "hole_barrier_eV": 2.74, "hse06_band_gap_eV": 2.5, "interface_energy_J_per_m2": 0.36, "interface_energy_with_no_reservoir_J_per_m2": 1.31, "values_are": "means over the cells", "cells_without_a_result": 0, "barrier_standard_error_eV": 0.27, "barrier_standard_error_is": "from the 0.27 eV by which such a contact's cells usually scatter", "chemical_potentials_against_the_elements_eV": {"Zn": -1.64, "O": -1.64, "Ta": -0.39, "Se": -0.79}, "cells": [{"contact_face": "(001)", "contact_strains_percent": [3.2, -4.0], "area_angstrom2": 67.7, "formula": "O70Se24Ta36Zn68", "electron_barrier_eV": -0.24, "hole_barrier_eV": 2.74, "interface_energy_J_per_m2": 0.36, "rough_electron_barriers_at_the_semiconductors_upper_and_lower_faces_from_the_field_in_its_middle_eV": [-0.32, -0.16], "k_mesh": [4, 4, 1], "largest_force_eV_per_angstrom": 0.09, "relaxation_settled": true, "thickest_mixed_layer_angstrom": 0.6, "contact_atoms": 60, "contact_atoms_over_3.6_angstrom_from_the_semiconductors": 42, "structure_from_the_learned_potential": {"lattice_angstrom": [[6.478, 0.0, 0.0], [0.0, 10.451, 0.0], [1.024, 2.086, 44.69]], "species": ["Ta", "Ta", "Se", "Se", "Ta", "Ta", "Se", "Se", "Se", "Se", "Ta", "Ta", "O", "Ta", "Ta", "O", "Ta", "Zn", "Zn", "O", "O", "Zn", "Zn", "O", "O", "O", "Zn", "O", "Zn", "O", "Zn", "O", "Zn", "Zn", "O", "O", "Zn", "Zn", "O", "Zn", "O", "O", "O", "O", "O", "Zn", "Zn", "Zn", "Zn", "Zn", "O", "Zn", "O", "Zn", "O", "Zn", "O", "Zn", "O", "Zn", "O", "Zn", "O", "Zn", "O", "Zn", "O", "Zn", "O", "Zn", "O", "Zn", "O", "Zn", "O", "Zn", "O", "Zn", "O", "Zn", "O", "Zn", "O", "Zn", "O", "Zn", "O", "Zn", "O", "Zn", "O", "Zn", "O", "Zn", "O", "Zn", "O", "Zn", "O", "Zn", "O", "Zn", "O", "Zn", "O", "Zn", "O", "Zn", "O", "Zn", "O", "Zn", "O", "Zn", "Zn", "Zn", "Zn", "O", "O", "O", "O", "Zn", "O", "Zn", "Zn", "Zn", "O", "O", "O", "Zn", "Zn", "O", "O", "Zn", "O", "Zn", "O", "Zn", "Zn", "O", "Zn", "O", "Zn", "O", "O", "O", "Zn", "O", "O", "Zn", "Zn", "Zn", "O", "Ta", "Se", "Ta", "Se", "Se", "Ta", "Se", "Se", "Se", "Se", "Se", "Se", "Se", "Se", "Se", "Ta", "Ta", "Ta", "Ta", "Ta", "Ta", "Ta", "Ta", "Ta", "Ta", "Ta", "Ta", "Ta", "Ta", "Ta", "Ta", "Ta", "Ta", "Ta", "Ta", "Ta", "Ta", "Ta", "Ta", "Se", "Se", "Se", "Se", "Se", "Se"], "cartesian_positions_angstrom": [[1.652, 8.402, -16.829], [4.862, 8.394, -16.83], [4.871, 6.38, -15.188], [1.643, 6.39, -15.187], [0.016, 8.358, -14.434], [3.256, 8.396, -14.388], [1.652, -0.171, -15.118], [4.857, -0.173, -15.129], [4.896, 3.533, -13.415], [1.64, 3.543, -13.488], [3.26, 5.59, -13.188], [0.018, 5.644, -13.2], [0.015, 9.038, -12.424], [4.934, 7.733, -12.185], [1.572, 7.728, -12.184], [3.176, 0.902, -11.686], [3.222, 2.737, -11.626], [4.795, 5.324, -10.612], [1.669, 5.323, -10.61], [1.676, 8.483, -10.301], [4.808, 8.483, -10.3], [1.731, 10.484, -10.274], [4.764, 10.47, -10.209], [4.616, 3.137, -10.272], [1.836, 3.161, -10.279], [0.012, 0.656, -9.556], [-0.008, 2.665, -9.508], [6.471, 5.704, -9.456], [0.006, 7.681, -9.362], [3.235, 5.773, -9.346], [3.24, 7.714, -9.275], [3.239, 0.548, -9.113], [3.231, 2.48, -8.897], [0.007, 10.453, -7.558], [-0.002, 3.172, -7.608], [6.478, 8.461, -7.586], [6.474, 5.169, -7.536], [3.236, 5.253, -7.448], [3.24, 8.383, -7.461], [3.238, 10.334, -7.266], [3.236, 3.286, -7.235], [1.578, 5.832, -6.565], [4.908, 0.607, -6.55], [1.574, 0.61, -6.546], [4.894, 5.831, -6.565], [1.576, 7.801, -6.534], [4.902, 7.801, -6.534], [1.541, 2.592, -6.48], [4.932, 2.59, -6.482], [4.868, -0.004, -4.639], [4.861, 8.47, -4.703], [4.861, 5.238, -4.659], [4.87, 3.254, -4.665], [1.61, -0.005, -4.637], [1.617, 8.469, -4.704], [1.616, 5.238, -4.66], [1.607, 3.255, -4.664], [3.239, 7.846, -3.74], [3.239, 5.866, -3.74], [3.239, 2.62, -3.74], [3.239, 0.64, -3.74], [6.478, 7.846, -3.74], [6.478, 5.866, -3.74], [6.478, 2.62, -3.74], [6.478, 0.64, -3.74], [6.478, 0.008, -1.87], [6.478, 8.479, -1.87], [6.478, 5.233, -1.87], [6.478, 3.253, -1.87], [3.239, 0.008, -1.87], [3.239, 8.479, -1.87], [3.239, 5.233, -1.87], [3.239, 3.253, -1.87], [4.858, 7.846, -0.935], [4.858, 5.866, -0.935], [4.858, 2.62, -0.935], [4.858, 0.64, -0.935], [1.619, 7.846, -0.935], [1.619, 5.866, -0.935], [1.619, 2.62, -0.935], [1.619, 0.64, -0.935], [1.619, 0.008, 0.935], [1.619, 8.479, 0.935], [1.619, 5.233, 0.935], [1.619, 3.253, 0.935], [4.858, 0.008, 0.935], [4.858, 8.479, 0.935], [4.858, 5.233, 0.935], [4.858, 3.253, 0.935], [6.478, 7.846, 1.87], [6.478, 5.866, 1.87], [6.478, 2.62, 1.87], [6.478, 0.64, 1.87], [3.239, 7.846, 1.87], [3.239, 5.866, 1.87], [3.239, 2.62, 1.87], [3.239, 0.64, 1.87], [3.239, 0.008, 3.74], [3.239, 8.479, 3.74], [3.239, 5.233, 3.74], [3.239, 3.253, 3.74], [6.478, 0.008, 3.74], [6.478, 8.479, 3.74], [6.478, 5.233, 3.74], [6.478, 3.253, 3.74], [1.619, 7.834, 4.636], [1.619, 5.856, 4.705], [1.62, 2.618, 4.64], [1.62, 0.639, 4.67], [4.859, 7.836, 4.644], [4.858, 5.856, 4.706], [4.857, 2.616, 4.643], [4.856, 0.636, 4.675], [1.627, 10.433, 6.501], [4.844, 10.428, 6.508], [1.619, 5.211, 6.55], [4.857, 5.209, 6.551], [1.623, 3.237, 6.532], [4.85, 3.234, 6.539], [1.627, 8.45, 6.54], [4.871, 8.443, 6.552], [0.002, 2.576, 7.396], [-0.002, 0.598, 7.43], [3.24, 7.797, 7.408], [3.233, 2.574, 7.418], [0.02, 7.802, 7.422], [3.233, 0.596, 7.474], [-0.001, 5.83, 7.542], [3.239, 5.824, 7.545], [-0.0, 10.394, 9.249], [3.214, 10.376, 9.313], [0.008, 3.192, 9.293], [3.216, 3.22, 9.326], [0.02, 5.148, 9.37], [3.262, 8.389, 9.335], [3.217, 5.18, 9.383], [0.039, 8.406, 9.372], [4.885, 7.683, 10.024], [4.843, 2.551, 10.109], [4.845, 0.579, 10.166], [1.621, 2.515, 10.174], [1.602, 0.558, 10.212], [1.65, 7.751, 10.25], [4.875, 5.788, 10.402], [1.601, 5.78, 10.411], [1.972, 8.531, 12.014], [5.213, 0.381, 12.045], [4.99, 3.128, 12.028], [1.46, 3.124, 12.071], [1.199, 0.129, 12.093], [4.789, 5.25, 12.248], [1.67, 5.209, 12.253], [4.924, 8.602, 13.022], [6.446, 2.918, 13.172], [3.191, 0.695, 13.485], [3.027, 8.582, 13.523], [3.224, 5.985, 13.838], [6.453, 5.138, 14.115], [5.789, 9.671, 14.465], [6.376, 1.584, 15.284], [1.186, 8.409, 15.326], [4.31, 8.892, 16.112], [5.896, 7.06, 18.999], [5.894, 3.585, 19.016], [5.898, 0.102, 18.991], [2.656, 7.059, 19.002], [2.656, 3.588, 19.014], [2.654, 0.104, 18.978], [1.035, 5.325, 20.235], [1.038, 1.831, 20.217], [1.037, 8.806, 20.214], [4.277, 5.326, 20.235], [4.274, 1.828, 20.214], [4.274, 8.805, 20.22], [5.897, 7.06, 21.85], [5.896, 3.582, 21.858], [5.897, 0.096, 21.824], [2.659, 7.06, 21.85], [2.658, 3.582, 21.857], [2.658, 0.096, 21.818], [1.038, 5.32, 23.434], [1.039, 1.864, 23.38], [1.039, 8.783, 23.37], [4.277, 5.32, 23.434], [4.277, 1.863, 23.376], [4.278, 8.782, 23.367], [5.897, 7.043, 25.01], [5.898, 3.602, 25.012], [5.899, 0.1, 24.927], [2.66, 7.044, 25.01], [2.658, 3.602, 25.012], [2.66, 0.101, 24.927], [1.042, 5.323, 26.292], [1.04, 1.767, 26.298], [1.04, 8.871, 26.267], [4.28, 5.323, 26.294], [4.278, 1.778, 26.287], [4.277, 8.865, 26.26]]}, "structure_relaxed_in_r2scan": {"lattice_angstrom": [[6.478, 0.0, 0.0], [0.0, 10.451, 0.0], [1.088, 1.843, 44.505]], "species": ["Ta", "Ta", "Se", "Se", "Ta", "Ta", "Se", "Se", "Se", "Se", "Ta", "Ta", "O", "Ta", "Ta", "O", "Ta", "Zn", "Zn", "O", "O", "Zn", "Zn", "O", "O", "O", "Zn", "O", "Zn", "O", "Zn", "O", "Zn", "Zn", "O", "O", "Zn", "Zn", "O", "Zn", "O", "O", "O", "O", "O", "Zn", "Zn", "Zn", "Zn", "Zn", "O", "Zn", "O", "Zn", "O", "Zn", "O", "Zn", "O", "Zn", "O", "Zn", "O", "Zn", "O", "Zn", "O", "Zn", "O", "Zn", "O", "Zn", "O", "Zn", "O", "Zn", "O", "Zn", "O", "Zn", "O", "Zn", "O", "Zn", "O", "Zn", "O", "Zn", "O", "Zn", "O", "Zn", "O", "Zn", "O", "Zn", "O", "Zn", "O", "Zn", "O", "Zn", "O", "Zn", "O", "Zn", "O", "Zn", "O", "Zn", "O", "Zn", "O", "Zn", "Zn", "Zn", "Zn", "O", "O", "O", "O", "Zn", "O", "Zn", "Zn", "Zn", "O", "O", "O", "Zn", "Zn", "O", "O", "Zn", "O", "Zn", "O", "Zn", "Zn", "O", "Zn", "O", "Zn", "O", "O", "O", "Zn", "O", "O", "Zn", "Zn", "Zn", "O", "Ta", "Se", "Ta", "Se", "Se", "Ta", "Se", "Se", "Se", "Se", "Se", "Se", "Se", "Se", "Se", "Ta", "Ta", "Ta", "Ta", "Ta", "Ta", "Ta", "Ta", "Ta", "Ta", "Ta", "Ta", "Ta", "Ta", "Ta", "Ta", "Ta", "Ta", "Ta", "Ta", "Ta", "Ta", "Ta", "Ta", "Se", "Se", "Se", "Se", "Se", "Se"], "cartesian_positions_angstrom": [[1.555, 8.755, -16.67], [4.812, 8.752, -16.666], [4.8, 6.843, -14.88], [1.566, 6.848, -14.88], [-0.056, 8.867, -14.329], [3.184, 8.884, -14.258], [1.579, 0.31, -15.032], [4.788, 0.312, -15.028], [4.808, 3.689, -13.48], [1.534, 3.701, -13.52], [3.18, 5.722, -13.111], [-0.063, 5.761, -13.054], [-0.054, 9.264, -12.2], [4.877, 7.893, -12.184], [1.5, 7.892, -12.18], [2.941, 1.112, -11.789], [3.14, 2.929, -11.611], [4.754, 5.468, -10.614], [1.679, 5.468, -10.609], [1.634, 8.553, -10.255], [4.808, 8.506, -10.229], [1.737, 10.562, -10.442], [4.843, 10.48, -10.24], [4.606, 3.157, -10.3], [1.785, 3.262, -10.233], [0.054, 0.722, -9.551], [-0.036, 2.722, -9.514], [6.46, 5.77, -9.44], [-0.004, 7.743, -9.361], [3.228, 5.851, -9.316], [3.204, 7.797, -9.279], [3.274, 0.561, -9.192], [3.232, 2.474, -8.928], [0.029, 10.488, -7.599], [-0.013, 3.209, -7.589], [6.478, 8.495, -7.55], [6.472, 5.209, -7.558], [3.236, 5.277, -7.464], [3.233, 8.419, -7.431], [3.249, 10.369, -7.336], [3.236, 3.296, -7.265], [1.578, 5.849, -6.551], [4.915, 0.626, -6.564], [1.595, 0.637, -6.557], [4.891, 5.852, -6.55], [1.575, 7.821, -6.531], [4.898, 7.825, -6.537], [1.541, 2.619, -6.498], [4.924, 2.607, -6.492], [4.868, 0.005, -4.667], [4.861, 8.478, -4.685], [4.861, 5.242, -4.671], [4.868, 3.257, -4.659], [1.611, 0.007, -4.664], [1.615, 8.48, -4.683], [1.616, 5.241, -4.67], [1.608, 3.257, -4.66], [3.239, 7.846, -3.74], [3.239, 5.866, -3.74], [3.239, 2.62, -3.74], [3.239, 0.64, -3.74], [6.478, 7.846, -3.74], [6.478, 5.866, -3.74], [6.478, 2.62, -3.74], [6.478, 0.64, -3.74], [6.478, 0.008, -1.87], [6.478, 8.479, -1.87], [6.478, 5.233, -1.87], [6.478, 3.253, -1.87], [3.239, 0.008, -1.87], [3.239, 8.479, -1.87], [3.239, 5.233, -1.87], [3.239, 3.253, -1.87], [4.858, 7.846, -0.935], [4.858, 5.866, -0.935], [4.858, 2.62, -0.935], [4.858, 0.64, -0.935], [1.619, 7.846, -0.935], [1.619, 5.866, -0.935], [1.619, 2.62, -0.935], [1.619, 0.64, -0.935], [1.619, 0.008, 0.935], [1.619, 8.479, 0.935], [1.619, 5.233, 0.935], [1.619, 3.253, 0.935], [4.858, 0.008, 0.935], [4.858, 8.479, 0.935], [4.858, 5.233, 0.935], [4.858, 3.253, 0.935], [6.478, 7.846, 1.87], [6.478, 5.866, 1.87], [6.478, 2.62, 1.87], [6.478, 0.64, 1.87], [3.239, 7.846, 1.87], [3.239, 5.866, 1.87], [3.239, 2.62, 1.87], [3.239, 0.64, 1.87], [3.239, 0.008, 3.74], [3.239, 8.479, 3.74], [3.239, 5.233, 3.74], [3.239, 3.253, 3.74], [6.478, 0.008, 3.74], [6.478, 8.479, 3.74], [6.478, 5.233, 3.74], [6.478, 3.253, 3.74], [1.619, 7.838, 4.655], [1.62, 5.859, 4.696], [1.62, 2.621, 4.655], [1.62, 0.642, 4.666], [4.859, 7.839, 4.661], [4.858, 5.859, 4.698], [4.857, 2.62, 4.657], [4.856, 0.64, 4.669], [1.625, 10.448, 6.514], [4.839, 10.442, 6.517], [1.627, 5.225, 6.557], [4.857, 5.225, 6.561], [1.624, 3.248, 6.535], [4.849, 3.247, 6.539], [1.627, 8.464, 6.545], [4.867, 8.457, 6.555], [-0.0, 2.596, 7.413], [-0.008, 0.617, 7.435], [3.239, 7.815, 7.439], [3.235, 2.596, 7.441], [0.017, 7.822, 7.446], [3.232, 0.616, 7.481], [0.004, 5.848, 7.53], [3.241, 5.839, 7.555], [-0.015, 10.416, 9.265], [3.2, 10.392, 9.332], [0.002, 3.222, 9.298], [3.225, 3.251, 9.338], [0.029, 5.182, 9.371], [3.26, 8.407, 9.361], [3.227, 5.216, 9.418], [0.028, 8.43, 9.386], [4.883, 7.71, 10.086], [4.846, 2.58, 10.142], [4.835, 0.601, 10.195], [1.622, 2.554, 10.178], [1.584, 0.601, 10.216], [1.639, 7.77, 10.286], [4.899, 5.803, 10.416], [1.597, 5.802, 10.435], [1.924, 8.626, 12.029], [5.121, 0.402, 12.085], [5.004, 3.149, 12.064], [1.45, 3.153, 12.069], [1.191, 0.193, 12.1], [4.89, 5.26, 12.289], [1.632, 5.225, 12.305], [4.898, 8.772, 12.981], [6.463, 2.866, 13.19], [3.132, 0.805, 13.529], [2.993, 8.674, 13.532], [3.267, 6.073, 13.773], [6.485, 5.053, 14.244], [5.792, 9.722, 14.502], [6.395, 1.568, 15.368], [1.152, 8.356, 15.307], [4.271, 8.94, 16.111], [5.893, 7.091, 18.892], [5.891, 3.608, 18.898], [5.893, 0.123, 18.928], [2.65, 7.088, 18.899], [2.652, 3.608, 18.898], [2.648, 0.123, 18.921], [1.032, 5.35, 20.135], [1.032, 1.868, 20.169], [1.032, 8.825, 20.16], [4.272, 5.352, 20.13], [4.271, 1.866, 20.163], [4.271, 8.825, 20.157], [5.892, 7.077, 21.765], [5.891, 3.615, 21.76], [5.89, 0.12, 21.791], [2.651, 7.077, 21.765], [2.652, 3.615, 21.76], [2.652, 0.12, 21.789], [1.032, 5.347, 23.316], [1.033, 1.887, 23.335], [1.033, 8.808, 23.338], [4.272, 5.346, 23.317], [4.272, 1.89, 23.329], [4.271, 8.806, 23.332], [5.885, 7.071, 24.923], [5.888, 3.631, 24.916], [5.888, 0.119, 24.92], [2.659, 7.071, 24.922], [2.655, 3.631, 24.915], [2.656, 0.12, 24.919], [1.033, 5.362, 26.214], [1.032, 1.814, 26.247], [1.033, 8.872, 26.274], [4.271, 5.36, 26.223], [4.272, 1.825, 26.239], [4.271, 8.864, 26.273]]}}], "notes_on_the_results": {"notes": ["at electron barriers under 0.37 eV the Fermi level is inside r²SCAN's own conduction band, whose electrons may hold the barrier up", "the search could add or remove atoms at the chemical potentials given, as if from a reservoir, and the interface energy includes what that gained; had the two crystals been their only source, with pure elements left over, the same cells would give 1.31 J/m², or less if those elements reacted in turn"]}, "run_times": ["structure search with the learned potential PET-MAD (198 atoms): 1,306 s on 16 vCPUs (AMD EPYC).", "r²SCAN relaxation in our DFT code (198 atoms): 559 s on 16 vCPUs (AMD EPYC).", "r²SCAN single point in our DFT code (198 atoms): 552 s on 60 vCPUs (Intel Xeon)."]}